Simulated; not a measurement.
{"formula": "Mn3Br7Cl", "space_group": "P3m1", "property": "magnetic ordering temperature, exchange couplings and magnons", "method": {"name": "r²SCAN linear response, with a classical Monte Carlo", "program": "The DFT code and UppASD 6.0.2"}, "notes": ["The spins are turned slightly, with all the electrons free to relax, and the energy is mapped on E = −Σ J e·e over pairs of unit vectors, so a positive J favours parallel spins.", "The response leaves out the U with which the crystal was relaxed.", "The Curie–Weiss temperature is much rougher than an ordering temperature, and can have the wrong sign where couplings compete.", "A coupling's neighbours are the number of such pairs that an atom of its first site has, on average.", "An element's sites are numbered as they come in the structure.", "The remaining notes are on the crystal's structure and ground state.", "r²SCAN+U+rVV10 can choose the wrong magnetic order, or give one to a crystal that really has none."], "caution": "Some of these results are doubtful; see the notes after them.", "values": {"curie_temperature_K": 181, "mean_field_temperature_K": 220, "curie_weiss_temperature_K": 220, "model_keeps_the_order": true, "magnon_bandwidth_meV": 38, "spin_wave_stiffness_meV_Å2": 160, "exchange_stiffness_pJ_per_m": 2.9, "mean_spins_with_what_they_induce_μB": {"Mn": 4.33}, "chief_couplings": [{"pair": "Mn–Mn", "distance_Å": 3.68, "neighbours": 2, "J_meV": 7.34}, {"pair": "Mn–Mn", "distance_Å": 3.74, "neighbours": 2, "J_meV": 7.26}, {"pair": "Mn–Mn", "distance_Å": 6.43, "neighbours": 4, "J_meV": 0.62}, {"pair": "Mn–Mn", "distance_Å": 7.12, "neighbours": 4, "J_meV": 0.29}, {"pair": "Mn–Mn", "distance_Å": 7.43, "neighbours": 2, "J_meV": 4.6}, {"pair": "Mn–Mn", "distance_Å": 7.43, "neighbours": 4, "J_meV": 0.72}, {"pair": "Mn–Mn", "distance_Å": 8.86, "neighbours": 4, "J_meV": 2.36}, {"pair": "Mn–Mn", "distance_Å": 8.86, "neighbours": 4, "J_meV": 0.01}]}, "structure": {"cell": {"a": 7.426, "c": 6.098}, "sites": [["Mn", "3d", 0.168, 0.832, 0], ["Br", "1a", 0, 0, 0.2621], ["Br", "3d", 0.4961, 0.5039, 0.2404], ["Br", "3d", 0.8359, 0.1641, 0.7654], ["Cl", "1b", "1/3", "2/3", 0.7659]], "relaxed_in": "r²SCAN+U+rVV10 (U = 1.7 eV on Mn)", "starting_structure": "a calculated one from the Alexandria database"}, "ground_state": {"method": "r²SCAN+U+rVV10", "program": "dft", "energy_above_hull_meV_per_atom": 71, "magnetic_order": "ferromagnetic"}, "notes_on_the_results": {"notes": ["An oxide or a halide without a gap is often a false metal, whose couplings can be far from the real crystal's.", "In this calculation it is a metal. The moments on Br1 (0.20 μB) and Cl (0.21 μB) count as induced, and not as spins. Induced moments are by Hirshfeld's partitioning.", "All of one atom's couplings add up to: Mn +56.9 meV. The model fades them out between 12 and 24 Å, and each sum is of the faded ones, though the chief couplings are given whole.", "In the model this order is stable against every small turn, so no spiral, canting or other order lies lower.", "The magnons are from linear spin-wave theory without anisotropy. Their stiffness is the geometric mean of three principal values that run from 100 to 200 meV Å². The higher magnons would be broadened by the electrons' spin flips.", "The response is on a k-mesh of 384 points, with a smearing of 0.1 eV.", "A metal's distant couplings converge slowly. In our test on 142 metals of up to 16 atoms, by the force theorem, a k-mesh 1.5 times as fine, with the couplings faded out by 36 Å, changed the mean-field temperature by a median 1%. It changed those stiffnesses and magnon speeds that we would give as values by a median 3%, and one in ten by over 14%, and it reversed the order's stability against small turns in 9 of the metals.", "The remaining notes are on the crystal's structure and ground state.", "The crystal comes out as a metal with its U, which suits insulators: a U favours moments, and an order of charges or orbitals that would open a gap can be missed."]}, "run_times": {"this_property": ["r²SCAN single point (11 atoms, 80 k-points, spin-polarised, light settings): 58 s on 4 vCPUs (Intel Xeon).", "r²SCAN single point with exchange couplings (11 atoms, 384 k-points, spin-polarised): 20 min on 8 vCPUs (Intel Xeon).", "UppASD, classical Heisenberg Monte Carlo temperature scan with the model's ground state and spin waves (3 spins and 897 couplings per cell, supercells of some thousands of spins): 3.2 min on 2 vCPUs (AMD EPYC).", "Together these used 2.8 vCPU-hours."]}}